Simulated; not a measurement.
{"formula": "Bi2MnS4", "space_group": "C2/m", "property": "lattice thermal conductivity", "of": {"temperature_K": 600}, "method": {"name": "the phonons' Boltzmann equation with three-phonon, four-phonon and isotope scattering but none by spins, and wave-like tunnelling between branches, on forces from r²SCAN", "program": "The DFT code, phono3py 4.13 and FourPhonon 1.3, with our own scripts for the force constants", "known_error": "In our tests near 300 K, some in PBEsol, crystals that were too anharmonic for this method or had imaginary modes came out at 0.3 to 4 times the measured value."}, "notes": ["The crystal is taken as perfectly ordered, and any mixing of its elements on one kind of site, as in a solid solution, would usually lower the conductivity, and greatly if their masses differ widely.", "An element's sites are numbered in the order in which the structure lists them.", "Wavevectors q are in the reciprocal axes of the conventional cell.", "The vibrations are calculated without spin–orbit coupling, which can shift them with such heavy atoms.", "The remaining notes are on the crystal's structure and ground state.", "Without spin–orbit coupling, the gap in r²SCAN of a compound of Pb, Bi or Po can be far wider than the real one, as it is in PbTe and Bi₂Te₃.", "With spin–orbit coupling a gap in r²SCAN is usually too narrow, so it needn't be nearer the real one than the gap without.", "r²SCAN can choose the wrong magnetic order, or give one to a crystal that really has none."], "caution": "Some of these results are doubtful; see the notes after them.", "structure": {"cell": {"a": 12.699, "b": 3.924, "c": 14.888, "beta": 115.04}, "sites": [["Bi", "4i", 0.2189, 0, 0.3694], ["Bi", "4i", 0.3507, 0, 0.1378], ["Mn", "2a", 0, 0, 0], ["Mn", "2c", 0, 0, 0.5], ["S", "4i", 0.0096, 0, 0.1699], ["S", "4i", 0.165, 0, 0.6754], ["S", "4i", 0.3436, 0, 0.9595], ["S", "4i", 0.3954, 0, 0.5493]], "relaxed_in": "r²SCAN", "starting_structure": "a calculated one from the Open Quantum Materials Database"}, "values": {"conductivity_W_per_m_K": null}, "ground_state": {"method": "r²SCAN", "program": "dft", "energy_above_hull_meV_per_atom": 4, "magnetic_order": "antiferromagnetic"}, "notes_on_the_results": {"notes": ["The conductivity isn't settled, since at 600 K the calculated widths of its phonons are on average 13.8% of their frequencies, and we trust this perturbation theory only up to 8%. The fitted force constants give no imaginary phonon.", "The solution itself came to 0.81 W/(m K), as a mean over directions. That and the figures below may be far off, and count as no values. In our tests, crystals that were too anharmonic mostly came out at 0.4 to 0.9 times their measured conductivities, but CuI at 4 times. The force constants were fitted to the forces in 50 randomly displaced supercells, with Born charges found by perturbation theory with PBEsol+U, on the crystal as relaxed in that, with a U of 3.9 eV on Mn.", "By direction, the solution came to 0.74 W/(m K) along a, 1.19 along b and 0.50 along c, and its principal values are 0.49, 0.74 and 1.19. The lowest lies 11° from the normal to a and b.", "The forces are those of the antiferromagnetic state that was calculated, at 0 K. Its spins then have less symmetry than the crystal, so the fit averages the force constants over their domains, and misses the harmonic forces by 0.3%. Heat that the spins carry is left out, and so is their scattering of phonons. That scattering would lower the lattice's part, above all where the spins are disordered. In our test at 300 K, MnF₂, MnO and MnTe, and NiO and Fe₂O₃ with a U, came out at 0.7 to 1.4 times their measured conductivities, but Cr₂O₃ at 3.4 times.", "The heat capacity is 1.70 MJ/(m³ K). In displacements as large as classical thermal motion's, the cubic forces are 28% of the harmonic ones. The strongest bonds set that figure, which says little of a loosely held atom. Over all the modes, most of which carry little heat, the phonons' widths are on average 13.8% of their frequencies. Four-phonon collisions make 17% of the scattering of those that carry the heat.", "Half of the heat is carried by phonons below 33 cm⁻¹, and nine tenths below 142, in a spectrum that reaches 302. Half is carried by free paths of over 5.8 nm, in modes that hold 1.4% of the heat capacity. Half is carried by phonons that are faster than 1.6 km/s, and half by those that live longer than 3.2 ps. These medians follow whichever modes still carry the heat, so more scattering can raise them. Those figures are of the mean over directions. In the worst one, half of the heat is carried by modes that hold 0.16% of the heat capacity, and the carriers' velocities have a median component that way of 1.2 km/s, and their lifetimes a median of 5.1 ps. In the best, those are 1.7%, 1.4 km/s and 2.5 ps.", "By frequency, in steps of 20 cm⁻¹ from zero, the shares of the heat are 24, 37, 18, 7, 2, 1, 1, 2, 2 and 2%, with 4% above 200. By branch, counted from the lowest at each wavevector, the first 6 carry 19, 16, 13, 15, 5 and 5%, and the other 36 together 27%.", "These are the 8 modes with the largest shares of the heat on this mesh of 450 wavevectors, each with its number of equivalent wavevectors, its frequency, speed and lifetime, and their joint share: branch 4 at q = (1/5, 0, 0), ×2, 18 cm⁻¹, 3.1 km/s, 17 ps, 3.4%; branch 2 at q = (1/5, 1/15, 0), ×4, 17 cm⁻¹, 2.0 km/s, 20 ps, 2.8%; branch 3 at q = (0, 1/15, 0), ×2, 22 cm⁻¹, 3.7 km/s, 9.1 ps, 2.6%; branch 2 at q = (1/5, 1/15, −1/3), ×4, 20 cm⁻¹, 1.9 km/s, 12 ps, 2.0%; branch 3 at q = (0, 0, 1/3), ×2, 16 cm⁻¹, 1.9 km/s, 19 ps, 1.9%; branch 4 at q = (1/5, 0, −1/3), ×2, 23 cm⁻¹, 2.6 km/s, 8.0 ps, 1.6%; branch 1 at q = (1/5, 0, 0), ×2, 11 cm⁻¹, 1.8 km/s, 19 ps, 1.4%; branch 4 at q = (0, 1/15, 1/3), ×4, 24 cm⁻¹, 2.7 km/s, 4.0 ps, 1.3%. The modes nearest Γ also stand for the longer waves that the mesh misses, so their shares, and those of the lowest frequencies, depend on the mesh. The four-phonon rates are sampled at random, so the lifetime and share of a mode that is scattered mostly that way can be far off.", "It would be 15% higher without four-phonon scattering, the same with one isotope of each element, and 6% lower by relaxation times, which treat every collision as resisting the flow. Tunnelling between modes gives 41% of it, or 0.33 W/(m K), which is left out of the shares of the heat above. Our own correction for the longest sound waves, which phono3py's mesh samples poorly, gives 6% of the conductivity. In grains of 100 nm, whose walls scatter every phonon, it is 0.75 W/(m K), or 93% as much. That includes 0.33 W/(m K) of tunnelling, which was calculated again with the walls' scattering added to the modes' widths. Of the heat in those grains, tunnelling aside, half is carried below 36 cm⁻¹ and nine tenths below 150, and the lowest three branches carry 46%. With tunnelling, the conductivity within such a grain is 0.68 W/(m K) along a, 1.12 along b and 0.47 along c. Tunnelling isn't calculated again for the mean values without four-phonon scattering and with one isotope of each element, but is held at 0.33 W/(m K).", "By the fitted force constants, the lowest optical mode at Γ is 10 cm⁻¹, moving the atoms mostly along b, with 71% of its kinetic energy on Bi (40% on Bi2 and 31% on Bi1) and 20% on S; and the lowest mode of the waves that double the cell, at q = (0, 0, 1/2), is 1 cm⁻¹, moving the atoms mostly along b, with 75% of its kinetic energy on Bi (74% on Bi2) and 17% on S. Under 40 cm⁻¹ the fit can be off by tens of cm⁻¹, and can hide a weak instability. A mode can be low because its atoms are heavy, so these shares needn't show which atom is held most loosely.", "At 600 K its phonons are strongly damped. Heat then also shifts their frequencies, which is left out, and can change the value by a third or more.", "Its harmonic spectrum, by frozen waves, leaves it unsettled whether any mode is imaginary.", "The remaining notes are on the crystal's structure and ground state.", "In its magnetic order, a distortion shifts atoms by up to 0.01 Å, which is averaged out in the structure that is given.", "The ground state's band edges weren't searched for again with spin–orbit coupling, so its gap with that may be too wide."]}, "run_times": {"this_property": ["Drawing of randomly displaced supercells: 2 s on 4 vCPUs (AMD EPYC).", "r²SCAN single point, 54 runs (spin-polarised): from 21 s (84 atoms, 3 k-points) to 2.5 min (140 atoms, 2×2×2 k-mesh) on 16 vCPUs (AMD EPYC), summing to 54 min.", "PBEsol+U single point, 2 runs (28 atoms, spin-polarised): 9 s (18 k-points) and 28 s (72 k-points) on 16 vCPUs (AMD EPYC).", "PBEsol+U relaxation (28 atoms, 18 k-points, spin-polarised, 8 steps): 35 s on 16 vCPUs (AMD EPYC).", "PBEsol+U single point with band energies, 4 runs (28 atoms, 72 k-points, spin-polarised): from 30 s (bands at 15 k-points) to 91 s (bands at 75 k-points) on 16 vCPUs (AMD EPYC), summing to 4.2 min.", "PBEsol+U DFPT permittivity and Born charges with their ground state (28 atoms, 40 k-points, further k-points of its own for the field's response, spin-polarised): 3.7 min on 16 vCPUs (AMD EPYC).", "phono3py and FourPhonon, phonon Boltzmann transport with three-phonon scattering and randomly sampled four-phonon processes, after a fit of force constants to given forces (14 atoms, 450 three-phonon q-points): 4.7 min on 16 vCPUs (Intel Xeon).", "Together these used 18 vCPU-hours."]}}